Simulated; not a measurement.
{"formula": "Ca3Ga2Si2", "space_group": "C2/m", "property": "Bader charges", "method": {"name": "r²SCAN, with Bader's analysis of the density", "program": "our DFT code", "known_error": "In our tests on over 100 crystals, our DFT code's and VASP's mean charges of an element differed by 0.01 e in the median, and by about 0.3 e at most, in perchlorates, where our DFT code's match a calculation with all the electrons."}, "notes": ["Sites are numbered by element in the order of the structure's list, and are given only where an element's atoms differ by 0.05 e or more.", "A Bader charge is not an oxidation state: in a salt it's usually smaller, and in an alloy it also counts how the atoms share the space.", "Our own script averages the atoms' charges, and gives any maximum of the density on a bond between two like atoms of a non-metal or metalloid to those atoms.", "Electrons between the atoms, as in an electride, count as an atom's unless the density has a maximum there."], "values": {"mean_charges_e": {"Ca": 1.37, "Ga": -0.78, "Si": -1.27}, "charges_of_unlike_sites_e": {"Ca1": 1.4, "Ca2": 1.35}, "mean_basin_volumes_Å3": {"Ca": 15.1, "Ga": 26.5, "Si": 33.7}}, "structure": {"cell": {"a": 10.944, "b": 4.333, "c": 7.723, "beta": 115.31}, "sites": [["Ca", "2a", 0, 0, 0], ["Ca", "4i", 0.1827, 0, 0.6315], ["Ga", "4i", 0.3093, 0, 0.069], ["Si", "4i", 0.4766, 0, 0.6438]], "relaxed_in": "r²SCAN", "starting_structure": "a calculated one from the Alexandria database"}, "ground_state": {"method": "r²SCAN", "program": "our DFT code", "energy_above_hull_meV_per_atom": 60, "magnetic_order": "none"}, "notes_on_the_results": {"notes": ["The remaining notes are on the crystal's structure and ground state.", "The crystal lies 60 meV per atom above another structure of this formula, one built by analogy in space group Immm."]}, "run_times": {"this_property": ["Our DFT code, r²SCAN single point with Bader charges (7 atoms, 525 k-points): 31 s on 4 vCPUs (Intel Xeon)."]}}